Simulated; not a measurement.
{"formula": "Hf3Al7", "space_group": "C2/m", "property": "plasma frequency and Fermi velocity", "method": {"name": "r²SCAN", "program": "The DFT code and BoltzTraP2 26.3.1", "known_error": "In our tests on 28 metals, its plasma frequencies missed the measured ones by 13% in the median and were mostly too high, most of all in the magnets Fe and FeSn, at 1.7 and 2.6 times the measured."}, "notes": ["BoltzTraP2 interpolated the bands from 2482 irreducible k-points. The sums over the Fermi surface are at 300 K, without spin–orbit coupling. The plasma frequency is Drude's, unscreened. All electrons are taken to have one mean free path λ, which isn't calculated. Correlations that make electrons heavier are left out."], "values": {"plasma_frequency_eV": 4.21, "rms_fermi_velocity_1e5_m_per_s": 5.64, "resistivity_times_mean_free_path_1e-16_ohm_m2": 16.7, "lowest_plasma_frequency_eV": 4.14, "highest_plasma_frequency_eV": 4.32, "resistivity_times_mean_free_path_along_best_axis_1e-16_ohm_m2": 16.2, "resistivity_times_mean_free_path_along_worst_axis_1e-16_ohm_m2": 17.7}, "structure": {"cell": {"a": 15.025, "b": 4.005, "c": 5.814, "beta": 99.62}, "sites": [["Hf", "2a", 0, 0, 0], ["Hf", "4i", 0.1886, 0, 0.5928], ["Al", "2c", 0, 0, 0.5], ["Al", "4i", 0.2056, 0, 0.1003], ["Al", "4i", 0.3955, 0, 0.7113], ["Al", "4i", 0.4029, 0, 0.2035]], "relaxed_in": "r²SCAN", "starting_structure": "a calculated one from the Alexandria database"}, "ground_state": {"method": "r²SCAN", "program": "dft", "energy_above_hull_meV_per_atom": 44, "magnetic_order": "none"}, "notes_on_the_results": {"notes": ["The plasma frequency is 4.32 eV at 9° from [101], 4.18 along b and 4.14 at 21° from c, with a root mean square of 4.21. On their own k-mesh, these sums have 0.37 states per eV and atom at the Fermi level.", "The resistivity times λ is 16.2 × 10⁻¹⁶ Ω m² along c, 16.4 along b and 17.7 normal to the bc plane, with a harmonic mean of 16.7."]}, "run_times": {"this_property": ["r²SCAN single point with band energies, 8 runs (10 atoms, 288 k-points): from 7 s (bands at 128 k-points) to 22 s (bands at 1,241 k-points) on 16 vCPUs (AMD EPYC), summing to 2.0 min.", "BoltzTraP2, band interpolation and Boltzmann transport, 4 runs (10 atoms): from 4 s (4 bands, 128 irreducible k-points) to 40 s (5 bands, 2,482 irreducible k-points) on 4 vCPUs (AMD EPYC), summing to 58 s.", "Together these used 35 vCPU-minutes."]}}